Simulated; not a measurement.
{"material": "monolayer Bi₂Te₃ on Cd(10-10)", "family": "contacts to monolayer semiconductors", "design": {"channel": "Bi2Te3", "contact": "Cd", "face": "(10-10)"}, "system": "monolayer Bi₂Te₃ on Cd(10-10)", "channel": "Bi₂Te₃", "contact": "Cd", "contact_structure": "hcp", "contact_face": "(10-10)", "method": "One unstrained sheet on a slab of the contact, relaxed in r²SCAN+rVV10 by our DFT code, with 0.1 eV of Gaussian smearing, from a structure that the learned potential PET-MAD had chosen and relaxed. The Fermi level and the electrostatic potential are from r²SCAN+rVV10 single points in our DFT code. The work of separation is from r²SCAN+rVV10 single points on the whole and its two parts, in our DFT code. The free sheet's HSE06 band edges, from our DFT code, with spin–orbit shifts from HSE06 runs with and without the coupling in our DFT code, are placed by the electrostatic potential at the sheet's innermost atoms. The values are the cells' weighted mean. The check against measurements used spin–orbit shifts from r²SCAN+rVV10 in VASP, and wasn't repeated with the shifts that are used here.", "check_against_measurements": {"summary": "Against published spectra of 18 monolayers on clean conductors (such as those of Bruix et al.), hole barriers were 0.20 eV off (root mean square, and 0.64 at worst), and the change from one channel to another 0.13 eV off, while three monolayer transistors' electron barriers (Xing et al. and Liu et al.) were 0.16 to 0.63 eV under the calculated ones. The change from one contact to another is much less sure: in those spectra it was 0.23 eV off, no better than predicting no change (0.20), and in devices, mostly of thicker flakes that were calculated as one sheet, it was 0.34 eV off against 0.42, a gain that rests on one laboratory's series, with only 5 of 14 large calculated changes measured at half their size or more. One more measured contact gave no result, as its relaxation didn't settle. A later comparison, with one spectrum each of MoSSe, WSSe, PtTe₂, phosphorene, arsenene and PbI₂ (such as that of Sakano et al.), was worse: their hole barriers were 0.38 eV off (0.73 for phosphorene), and a change of channel 0.41 eV, against 0.73 for predicting none. Beyond those, only the dichalcogenides of Mo and W, PtSe₂, InSe and GaSe were compared. The other properties, the metallic compounds and most of the other contacts weren't.", "properties": {"electron barrier": {"bar": "missed, with an error of 0.23 eV in a change of contact in spectra, against 0.20 for predicting no change, though it met the bar in devices and, over all the spectra, for a change of channel", "least_change_taken_as_resolved": "0.45 eV"}, "hole barrier": {"bar": "missed, with an error of 0.23 eV in a change of contact in spectra, against 0.20 for predicting no change, though it met the bar in devices and, over all the spectra, for a change of channel", "least_change_taken_as_resolved": "0.45 eV"}}, "failed": {"a barrier's change between two contacts, against spectra": "an error in a change of 0.23 eV, against a bar of 0.40 and 0.20 for predicting no change, though it beat that against devices"}}, "limits": "This is an ideal, clean and static contact to an undoped sheet, unlike a metal that is evaporated straight onto one. The free sheet's edges are moved rigidly, which leaves out the contact's screening of the gap and the mixing of their states. Barriers read from transistors can be far lower. Only pure Fe, Co and Ni have spin, and no charge density wave is looked for, though a contact's free top layer can relax into one. The sheet can shift one thin slab's work function by up to about 0.3 eV.", "caution": "Some of these results are doubtful; see the notes after them.", "definitions": "The electron barrier is the sheet's conduction edge less the Fermi level, and the hole barrier the Fermi level less its valence edge. The spacing is between the two facing planes of atoms. The work of separation parts the two without letting either relax.", "free_sheet": {"structure": "quintuple layer", "lattice_A": [4.372, 4.372], "ionisation_energy_eV": 5.577, "electron_affinity_eV": 5.139}, "values": {"electron_barrier_eV": -0.868, "hole_barrier_eV": 1.306, "work_function_of_slab_underside_eV": null, "vacuum_level_change_on_adding_sheet_eV": null, "rigid_work_of_separation_J_per_m2": null, "spacing_between_outer_planes_A": null}, "cells": [{"contact_thickness": "8 planes", "contact_strains": [0.0259, -0.0386], "area_A2": 99.32, "weight": 0.5, "values": {"electron_barrier_eV": -0.873, "hole_barrier_eV": 1.311, "work_function_of_slab_underside_eV": null, "vacuum_level_change_on_adding_sheet_eV": null, "rigid_work_of_separation_J_per_m2": null, "spacing_between_outer_planes_A": null}, "largest_force_eV_per_A": 0.019, "structure_from_learned_potential": {"cell_A": [[-8.744, 0.0, 0.0], [2.186, -11.359, 0.0], [0.0, 0.0, 32.934]], "symbols": ["Bi", "Bi", "Te", "Te", "Te", "Bi", "Bi", "Te", "Te", "Te", "Bi", "Bi", "Te", "Te", "Te", "Bi", "Bi", "Te", "Te", "Te", "Bi", "Bi", "Te", "Te", "Te", "Bi", "Bi", "Te", "Te", "Te", "Cd", "Cd", "Cd", "Cd", "Cd", "Cd", "Cd", "Cd", "Cd", "Cd", "Cd", "Cd", "Cd", "Cd", "Cd", "Cd", "Cd", "Cd", "Cd", "Cd", "Cd", "Cd", "Cd", "Cd", "Cd", "Cd", "Cd", "Cd", "Cd", "Cd", "Cd", "Cd", "Cd", "Cd", "Cd", "Cd", "Cd", "Cd", "Cd", "Cd", "Cd", "Cd", "Cd", "Cd", "Cd", "Cd", "Cd", "Cd"], "positions_A": [[-10.67, -13.818, 24.189], [-10.675, -11.297, 20.089], [-8.489, -12.561, 22.082], [-10.685, -13.817, 18.314], [-10.672, -11.295, 25.922], [-12.861, -10.031, 24.221], [-12.841, -7.524, 20.094], [-10.674, -8.785, 22.125], [-12.863, -10.023, 18.295], [-12.863, -7.502, 25.934], [-6.3, -13.823, 24.205], [-6.295, -11.287, 20.061], [-4.115, -12.539, 22.105], [-6.296, -13.816, 18.295], [-6.303, -11.301, 25.934], [-8.48, -10.043, 24.206], [-8.501, -7.52, 20.096], [-6.302, -8.771, 22.091], [-8.486, -10.023, 18.313], [-8.485, -7.513, 25.92], [-10.672, -6.25, 24.208], [-10.67, -3.736, 20.049], [-8.493, -4.98, 22.107], [-10.681, -6.262, 18.284], [-10.675, -3.719, 25.918], [-6.298, -6.249, 24.199], [-6.304, -3.707, 20.099], [-4.111, -4.979, 22.096], [-6.301, -6.256, 18.377], [-6.301, -3.721, 25.915], [-6.289, -6.337, 15.268], [-5.928, -0.738, 15.211], [-3.382, -6.426, 15.22], [-3.008, -0.706, 15.252], [-0.455, -6.302, 15.234], [-0.102, -0.622, 15.228], [-7.572, -3.517, 15.258], [-5.032, -9.185, 15.275], [-4.66, -3.602, 15.278], [-2.1, -9.262, 15.175], [-1.748, -3.512, 15.178], [0.809, -9.099, 15.283], [1.093, -5.68, 12.505], [-7.287, 0.0, 12.505], [-4.736, -5.68, 12.505], [-4.372, 0.0, 12.505], [-1.822, -5.68, 12.505], [-1.457, 0.0, 12.505], [-0.182, -2.84, 12.51], [-6.376, -8.519, 12.51], [-6.012, -2.84, 12.51], [-3.461, -8.519, 12.51], [-3.097, -2.84, 12.51], [-0.546, -8.519, 12.51], [-0.364, -5.68, 9.786], [0.0, 0.0, 9.786], [-6.194, -5.68, 9.786], [-5.829, 0.0, 9.786], [-3.279, -5.68, 9.786], [-2.915, 0.0, 9.786], [-1.64, -2.84, 9.786], [0.911, -8.519, 9.786], [-7.469, -2.84, 9.786], [-4.919, -8.519, 9.786], [-4.554, -2.84, 9.786], [-2.004, -8.519, 9.786], [-1.822, -5.68, 7.006], [-1.457, 0.0, 7.006], [1.093, -5.68, 7.006], [-7.287, 0.0, 7.006], [-4.736, -5.68, 7.006], [-4.372, 0.0, 7.006], [-3.097, -2.84, 7.0], [-0.546, -8.519, 7.0], [-0.182, -2.84, 7.0], [-6.376, -8.519, 7.0], [-6.012, -2.84, 7.0], [-3.461, -8.519, 7.0]]}, "structure_after_dft": {"cell_A": [[-8.744, 0.0, 0.0], [2.186, -11.359, 0.0], [0.0, 0.0, 32.934]], "symbols": ["Bi", "Bi", "Te", "Te", "Te", "Bi", "Bi", "Te", "Te", "Te", "Bi", "Bi", "Te", "Te", "Te", "Bi", "Bi", "Te", "Te", "Te", "Bi", "Bi", "Te", "Te", "Te", "Bi", "Bi", "Te", "Te", "Te", "Cd", "Cd", "Cd", "Cd", "Cd", "Cd", "Cd", "Cd", "Cd", "Cd", "Cd", "Cd", "Cd", "Cd", "Cd", "Cd", "Cd", "Cd", "Cd", "Cd", "Cd", "Cd", "Cd", "Cd", "Cd", "Cd", "Cd", "Cd", "Cd", "Cd", "Cd", "Cd", "Cd", "Cd", "Cd", "Cd", "Cd", "Cd", "Cd", "Cd", "Cd", "Cd", "Cd", "Cd", "Cd", "Cd", "Cd", "Cd"], "positions_A": [[-10.67, -13.812, 24.142], [-10.673, -11.266, 20.052], [-8.483, -12.544, 22.078], [-10.682, -13.824, 18.341], [-10.669, -11.292, 25.867], [-12.86, -10.03, 24.167], [-12.845, -7.511, 20.057], [-10.669, -8.766, 22.089], [-12.857, -10.024, 18.247], [-12.859, -7.503, 25.882], [-6.299, -13.819, 24.139], [-6.299, -11.278, 20.019], [-4.114, -12.532, 22.09], [-6.29, -13.825, 18.296], [-6.3, -11.292, 25.868], [-8.479, -10.038, 24.152], [-8.496, -7.529, 20.056], [-6.301, -8.769, 22.085], [-8.486, -10.026, 18.237], [-8.48, -7.51, 25.879], [-10.669, -6.241, 24.178], [-10.67, -3.747, 20.06], [-8.494, -4.992, 22.104], [-10.674, -6.245, 18.263], [-10.671, -3.709, 25.866], [-6.3, -6.25, 24.168], [-6.306, -3.715, 20.092], [-4.102, -4.991, 22.099], [-6.296, -6.235, 18.343], [-6.298, -3.711, 25.858], [-6.186, -5.666, 15.252], [-5.84, -0.152, 15.22], [-3.273, -5.753, 15.2], [-2.933, -0.125, 15.22], [-0.35, -5.66, 15.184], [-0.015, -0.001, 15.16], [-7.465, -2.874, 15.22], [-4.909, -8.529, 15.216], [-4.556, -2.976, 15.256], [-1.987, -8.622, 15.188], [-1.643, -2.888, 15.155], [0.923, -8.47, 15.236], [1.093, -5.68, 12.482], [-7.287, 0.0, 12.482], [-4.736, -5.68, 12.482], [-4.372, 0.0, 12.482], [-1.822, -5.68, 12.482], [-1.457, 0.0, 12.482], [-0.182, -2.84, 12.484], [-6.376, -8.519, 12.484], [-6.012, -2.84, 12.484], [-3.461, -8.519, 12.484], [-3.097, -2.84, 12.484], [-0.546, -8.519, 12.484], [-0.364, -5.68, 9.817], [0.0, 0.0, 9.817], [-6.194, -5.68, 9.817], [-5.829, 0.0, 9.817], [-3.279, -5.68, 9.817], [-2.915, 0.0, 9.817], [-1.64, -2.84, 9.817], [0.911, -8.519, 9.817], [-7.469, -2.84, 9.817], [-4.919, -8.519, 9.817], [-4.554, -2.84, 9.817], [-2.004, -8.519, 9.817], [-1.822, -5.68, 7.1], [-1.457, 0.0, 7.1], [1.093, -5.68, 7.1], [-7.287, 0.0, 7.1], [-4.736, -5.68, 7.1], [-4.372, 0.0, 7.1], [-3.097, -2.84, 7.1], [-0.546, -8.519, 7.1], [-0.182, -2.84, 7.1], [-6.376, -8.519, 7.1], [-6.012, -2.84, 7.1], [-3.461, -8.519, 7.1]]}}, {"contact_thickness": "10 planes", "contact_strains": [0.0259, -0.0386], "area_A2": 99.32, "weight": 0.5, "values": {"electron_barrier_eV": -0.864, "hole_barrier_eV": 1.302, "work_function_of_slab_underside_eV": null, "vacuum_level_change_on_adding_sheet_eV": null, "rigid_work_of_separation_J_per_m2": null, "spacing_between_outer_planes_A": null}, "largest_force_eV_per_A": 0.028, "structure_from_learned_potential": {"cell_A": [[-8.744, 0.0, 0.0], [2.186, -11.359, 0.0], [0.0, 0.0, 35.625]], "symbols": ["Bi", "Bi", "Te", "Te", "Te", "Bi", "Bi", "Te", "Te", "Te", "Bi", "Bi", "Te", "Te", "Te", "Bi", "Bi", "Te", "Te", "Te", "Bi", "Bi", "Te", "Te", "Te", "Bi", "Bi", "Te", "Te", "Te", "Cd", "Cd", "Cd", "Cd", "Cd", "Cd", "Cd", "Cd", "Cd", "Cd", "Cd", "Cd", "Cd", "Cd", "Cd", "Cd", "Cd", "Cd", "Cd", "Cd", "Cd", "Cd", "Cd", "Cd", "Cd", "Cd", "Cd", "Cd", "Cd", "Cd", "Cd", "Cd", "Cd", "Cd", "Cd", "Cd", "Cd", "Cd", "Cd", "Cd", "Cd", "Cd", "Cd", "Cd", "Cd", "Cd", "Cd", "Cd", "Cd", "Cd", "Cd", "Cd", "Cd", "Cd", "Cd", "Cd", "Cd", "Cd", "Cd", "Cd"], "positions_A": [[-9.471, -12.113, 26.894], [-9.476, -9.574, 22.799], [-7.283, -10.849, 24.793], [-9.475, -12.11, 21.063], [-9.475, -9.583, 28.602], [-11.661, -8.327, 26.888], [-11.653, -5.788, 22.747], [-9.474, -7.038, 24.794], [-11.653, -8.33, 21.004], [-11.662, -5.806, 28.619], [-5.101, -12.116, 26.901], [-5.1, -9.606, 22.748], [-2.923, -10.849, 24.798], [-5.106, -12.124, 20.975], [-5.105, -9.582, 28.604], [-7.285, -8.323, 26.875], [-7.29, -5.797, 22.768], [-5.104, -7.063, 24.771], [-7.301, -8.327, 21.011], [-7.288, -5.8, 28.61], [-9.476, -4.535, 26.906], [-9.457, -2.03, 22.777], [-7.289, -3.289, 24.809], [-9.477, -4.53, 20.974], [-9.478, -2.008, 28.625], [-5.096, -4.548, 26.894], [-5.115, -2.026, 22.779], [-2.916, -3.276, 24.779], [-5.101, -4.528, 20.99], [-5.1, -2.02, 28.613], [-6.3, -6.388, 17.933], [-5.917, -0.606, 17.922], [-3.393, -6.308, 17.886], [-3.008, -0.645, 17.952], [-0.477, -6.43, 17.919], [-0.099, -0.742, 17.904], [-7.563, -3.582, 17.851], [-5.024, -9.18, 17.847], [-4.658, -3.405, 17.972], [-2.106, -9.188, 17.96], [-1.752, -3.507, 17.951], [0.804, -9.276, 17.96], [1.093, -5.68, 15.192], [-7.287, 0.0, 15.192], [-4.736, -5.68, 15.192], [-4.372, 0.0, 15.192], [-1.822, -5.68, 15.192], [-1.457, 0.0, 15.192], [-0.182, -2.84, 15.19], [-6.376, -8.519, 15.19], [-6.012, -2.84, 15.19], [-3.461, -8.519, 15.19], [-3.097, -2.84, 15.19], [-0.546, -8.519, 15.19], [-0.364, -5.68, 12.483], [0.0, 0.0, 12.483], [-6.194, -5.68, 12.483], [-5.829, 0.0, 12.483], [-3.279, -5.68, 12.483], [-2.915, 0.0, 12.483], [-1.64, -2.84, 12.481], [0.911, -8.519, 12.481], [-7.469, -2.84, 12.481], [-4.919, -8.519, 12.481], [-4.554, -2.84, 12.481], [-2.004, -8.519, 12.481], [-1.822, -5.68, 9.779], [-1.457, 0.0, 9.779], [1.093, -5.68, 9.779], [-7.287, 0.0, 9.779], [-4.736, -5.68, 9.779], [-4.372, 0.0, 9.779], [-3.097, -2.84, 9.78], [-0.546, -8.519, 9.78], [-0.182, -2.84, 9.78], [-6.376, -8.519, 9.78], [-6.012, -2.84, 9.78], [-3.461, -8.519, 9.78], [-3.279, -5.68, 7.0], [-2.915, 0.0, 7.0], [-0.364, -5.68, 7.0], [0.0, 0.0, 7.0], [-6.194, -5.68, 7.0], [-5.829, 0.0, 7.0], [-4.554, -2.84, 7.002], [-2.004, -8.519, 7.002], [-1.64, -2.84, 7.002], [0.911, -8.519, 7.002], [-7.469, -2.84, 7.002], [-4.919, -8.519, 7.002]]}, "structure_after_dft": {"cell_A": [[-8.744, 0.0, 0.0], [2.186, -11.359, 0.0], [0.0, 0.0, 35.625]], "symbols": ["Bi", "Bi", "Te", "Te", "Te", "Bi", "Bi", "Te", "Te", "Te", "Bi", "Bi", "Te", "Te", "Te", "Bi", "Bi", "Te", "Te", "Te", "Bi", "Bi", "Te", "Te", "Te", "Bi", "Bi", "Te", "Te", "Te", "Cd", "Cd", "Cd", "Cd", "Cd", "Cd", "Cd", "Cd", "Cd", "Cd", "Cd", "Cd", "Cd", "Cd", "Cd", "Cd", "Cd", "Cd", "Cd", "Cd", "Cd", "Cd", "Cd", "Cd", "Cd", "Cd", "Cd", "Cd", "Cd", "Cd", "Cd", "Cd", "Cd", "Cd", "Cd", "Cd", "Cd", "Cd", "Cd", "Cd", "Cd", "Cd", "Cd", "Cd", "Cd", "Cd", "Cd", "Cd", "Cd", "Cd", "Cd", "Cd", "Cd", "Cd", "Cd", "Cd", "Cd", "Cd", "Cd", "Cd"], "positions_A": [[-9.476, -12.112, 26.797], [-9.478, -9.572, 22.717], [-7.28, -10.851, 24.732], [-9.477, -12.109, 20.995], [-9.473, -9.583, 28.5], [-11.663, -8.329, 26.789], [-11.657, -5.792, 22.672], [-9.473, -7.046, 24.728], [-11.651, -8.332, 20.925], [-11.662, -5.801, 28.514], [-5.101, -12.109, 26.802], [-5.105, -9.604, 22.681], [-2.924, -10.848, 24.737], [-5.104, -12.12, 20.918], [-5.102, -9.582, 28.506], [-7.286, -8.323, 26.784], [-7.294, -5.799, 22.697], [-5.103, -7.059, 24.717], [-7.3, -8.333, 20.939], [-7.286, -5.803, 28.512], [-9.478, -4.536, 26.814], [-9.468, -2.03, 22.705], [-7.289, -3.283, 24.733], [-9.479, -4.534, 20.906], [-9.476, -2.007, 28.517], [-5.099, -4.545, 26.8], [-5.115, -2.036, 22.707], [-2.915, -3.283, 24.728], [-5.1, -4.532, 20.914], [-5.1, -2.015, 28.511], [-6.235, -6.33, 17.827], [-5.844, -0.571, 17.817], [-3.331, -6.275, 17.792], [-2.936, -0.588, 17.852], [-0.413, -6.353, 17.825], [-0.027, -0.65, 17.798], [-7.473, -3.478, 17.782], [-4.954, -9.149, 17.761], [-4.563, -3.368, 17.857], [-2.037, -9.146, 17.834], [-1.661, -3.436, 17.83], [0.873, -9.205, 17.84], [1.093, -5.68, 15.165], [-7.287, 0.0, 15.165], [-4.736, -5.68, 15.165], [-4.372, 0.0, 15.165], [-1.822, -5.68, 15.165], [-1.457, 0.0, 15.165], [-0.182, -2.84, 15.168], [-6.376, -8.519, 15.168], [-6.012, -2.84, 15.168], [-3.461, -8.519, 15.168], [-3.097, -2.84, 15.168], [-0.546, -8.519, 15.168], [-0.364, -5.68, 12.512], [0.0, 0.0, 12.512], [-6.194, -5.68, 12.512], [-5.829, 0.0, 12.512], [-3.279, -5.68, 12.512], [-2.915, 0.0, 12.512], [-1.64, -2.84, 12.516], [0.911, -8.519, 12.516], [-7.469, -2.84, 12.516], [-4.919, -8.519, 12.516], [-4.554, -2.84, 12.516], [-2.004, -8.519, 12.516], [-1.822, -5.68, 9.873], [-1.457, 0.0, 9.873], [1.093, -5.68, 9.873], [-7.287, 0.0, 9.873], [-4.736, -5.68, 9.873], [-4.372, 0.0, 9.873], [-3.097, -2.84, 9.876], [-0.546, -8.519, 9.876], [-0.182, -2.84, 9.876], [-6.376, -8.519, 9.876], [-6.012, -2.84, 9.876], [-3.461, -8.519, 9.876], [-3.279, -5.68, 7.192], [-2.915, 0.0, 7.192], [-0.364, -5.68, 7.192], [0.0, 0.0, 7.192], [-6.194, -5.68, 7.192], [-5.829, 0.0, 7.192], [-4.554, -2.84, 7.195], [-2.004, -8.519, 7.195], [-1.64, -2.84, 7.195], [0.911, -8.519, 7.195], [-7.469, -2.84, 7.195], [-4.919, -8.519, 7.195]]}}], "notes_on_the_results": {"why_null": "Values of work_function_of_slab_underside_eV, vacuum_level_change_on_adding_sheet_eV, rigid_work_of_separation_J_per_m2 and spacing_between_outer_planes_A that aren't known to be sound are left out.", "notes": ["in the first cell, the slab no longer has its crystal's structure, since two of its planes that were built 0.85 Å apart are now nearly level (0.01 Å apart)", "in the second cell, the slab no longer has its crystal's structure, since two of its planes that were built 0.85 Å apart are now nearly level (0.00 Å apart)", "in the second cell, the learned potential slid the contact's top layer out of its crystal's stacking, and DFT left it 0.6 Å out without trying the crystal's own, so the barriers include any change that this makes in the contact", "in the slab's own method the sheet's conduction edge lies at −0.08 eV from the Fermi level, so with 0.1 eV of smearing electrons enter that band and hold the Fermi level there; the electron barrier uses HSE06's edge with its spin–orbit shift, which lies at −0.79 eV from that one", "a negative electron barrier means that there is none, and its size is overstated, by up to 0.79 eV, since in the slab's own method, which has no spin–orbit coupling, that band begins to fill so much later"]}, "run_times": ["starting structure from the learned potential PET-MAD, 2 runs (78 to 90 atoms): 47 to 50 s each on 16 vCPUs (AMD EPYC).", "r²SCAN+rVV10 relaxation in our DFT code, 2 runs (78 to 90 atoms): 1,080 to 2,073 s each on 16 vCPUs (AMD EPYC, Intel Xeon).", "r²SCAN+rVV10 single point in our DFT code, 2 runs (78 to 90 atoms): 129 to 172 s each on 60 vCPUs (AMD EPYC).", "r²SCAN+rVV10 single points on the whole and its two parts in our DFT code, 2 runs (78 to 90 atoms): 329 to 341 s each on 16 vCPUs (AMD EPYC, Intel Xeon).", "HSE06 run on the free sheet of Bi₂Te₃ for its spin–orbit shifts, without the coupling, started from r²SCAN, in our DFT code (5 atoms): 61 s on 16 vCPUs (Intel Xeon).", "HSE06 run on the free sheet of Bi₂Te₃ for its spin–orbit shifts, with the coupling, started from r²SCAN, in our DFT code (5 atoms): 1,877 s on 16 vCPUs (Intel Xeon)."]}